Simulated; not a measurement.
{"formula": "K2PbNiF6", "space_group": "Pmmn", "property": "electric field gradients and quadrupole couplings", "method": {"name": "r²SCAN+U (U = 2.4 eV on Ni)", "program": "our DFT code", "known_error": "In our tests on 74 crystals, none a known magnet or with a U, 83 quadrupole couplings lay typically 10% from the measured ones, but small ones can be far off, and in four salts with nearly degenerate d orbitals Fe's Mössbauer splittings were mostly 1.6 to 3 times too large."}, "notes": ["The gradients are for atoms at rest. Vzz is the tensor's principal value of largest size. A coupling is the size of eQVzz/h, for the isotope's tabulated quadrupole moment Q (Stone, IAEA, INDC(NDS)-0833, 2021). A site's number counts its element's sites in the structure's order.", "Spin–orbit coupling is left out, which can move the gradients at and beside Pb. In our tests it moved some heavy elements' by next to nothing, and Bi's in Bi₂Se₃ by over half.", "The gradient at Ni is less sure than the known error says. In our repeats of gradients over 0.3 × 10²¹ V/m² that passed our other checks, our DFT code's and VASP's sizes differed by over a quarter at 17 of 48 sites of Ni and 12 of 44 of Ir, against 4% of all others.", "We haven't compared a gradient at Pb with measurement, so the known error doesn't cover it.", "The gradients are those of the magnetic state, whose order, uneven filling of the orbitals or slight distortion can give a site a gradient or an asymmetry that the structure's symmetry forbids. Where it makes a site's atoms differ, the largest is given. An NQR line leaves out the hyperfine field of that order, which would split it.", "The remaining notes are on the crystal's structure and ground state.", "In our tests on five chlorides and bromides, the gap in r²SCAN with a U was up to 1.5 eV too narrow. We have tested no fluoride, whose gap may be several eV too narrow.", "With spin–orbit coupling a gap in r²SCAN+U is usually too narrow, so it needn't be nearer the real one than the gap without.", "r²SCAN+U can choose the wrong magnetic order, or give one to a crystal that really has none."], "caution": "Some of these results are doubtful; see the notes after them.", "values": {"sites": {"K": {"Vzz_1e21_V_per_m2": 1.49, "asymmetry": 0.76, "Vzz_axis": "at 57° to its shortest bond (to F)", "isotope": "39K", "quadrupole_coupling_size_MHz": 2.18, "highest_NQR_line_MHz": 1.19}, "Pb": {"Vzz_1e21_V_per_m2": -9.14, "asymmetry": 0.88}, "Ni": {"Vzz_1e21_V_per_m2": 0.07, "asymmetry": 0.65, "isotope": "61Ni", "quadrupole_coupling_size_MHz": 0.273, "highest_NQR_line_MHz": 0.146}, "F1": {"Vzz_1e21_V_per_m2": 7.06, "asymmetry": 0.13}, "F2": {"Vzz_1e21_V_per_m2": 6.82, "asymmetry": 0.05}, "F3": {"Vzz_1e21_V_per_m2": 7.07, "asymmetry": 0.06}}}, "structure": {"origin_choice": 2, "cell": {"a": 5.927, "b": 8.647, "c": 6.563}, "sites": [["K", "4e", 0.25, 0.0296, 0.1959], ["Pb", "2a", 0.25, 0.25, 0.7046], ["Ni", "2b", 0.25, 0.75, 0.7921], ["F", "4e", 0.25, 0.5181, 0.7965], ["F", "4f", 0.5034, 0.25, 0.4138], ["F", "4f", 0.5151, 0.25, 0.9829]], "relaxed_in": "r²SCAN+U (U = 2.4 eV on Ni)", "starting_structure": "a calculated one from the Alexandria database"}, "ground_state": {"method": "r²SCAN+U", "program": "our DFT code", "energy_above_hull_meV_per_atom": 62, "magnetic_order": "antiferromagnetic"}, "notes_on_the_results": {"notes": ["Where the asymmetry is near 1, Vzz's sign and axis say little.", "The remaining notes are on the crystal's structure and ground state.", "The ground state's band edges weren't searched for again with spin–orbit coupling, so its gap with that may be too wide."]}, "run_times": {"this_property": ["Our DFT code, r²SCAN+U single point with electric field gradients (40 atoms, 60 k-points, spin-polarised): 47 s on 16 vCPUs (Intel Xeon)."]}}